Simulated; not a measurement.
{"formula": "RhUS3", "space_group": "Pnma", "property": "optical response and colour of a metal", "method": {"name": "r²SCAN", "program": "dft", "known_error": "In our tests on 21 metals, its reflectance near 633 nm missed the measured one by 4 percentage points in the median, but by 19 to 28 in copper, TiN and AuAl₂, and in an earlier test by 38 in VN."}, "notes": ["The spectrum is that of independent particles, without local fields or spin–orbit coupling. The free electrons' damping isn't calculated, but taken as 0.1 eV. The transitions between bands are smeared by 0.1 eV, and their lifetimes, which would smooth peaks and dips, are left out.", "A reflectance is a flat surface's at normal incidence, and the colour is that of its mirror reflection in daylight. They and ε are means over polarisations. The film is free-standing and has that mean ε, and the sunlight is AM1.5G. The sphere is far smaller than the wavelength, and a value for a range is a mean over photon energy.", "These are the figures of the magnetic order that is given, and can change much with that order. The plasma energy and colour can be far off if the moments are false. Correlation, which makes the electrons of a narrow f band heavier, is left out, so the real plasma energies are probably lower. r²SCAN misplaces the f levels of uranium, so the transitions from or to them are unreliable.", "The lowest plasmon is taken as the first energy at which ε₁ rises through zero with an ε₂ under 2, or under 5 if that zero is sharp. The strongest peak of energy loss can lie far higher. Over 8 eV ε₁ often grazes zero, so the plasmon can be many eV wide, and another zero could have counted. Its energy hasn't been tested against measurement.", "The remaining notes are on the crystal's structure and ground state.", "A partly filled 5f shell has several states in r²SCAN, and a calculation can end in one that is up to 0.1 eV per atom above the lowest, with another gap and another ranking of the magnetic orders.", "The ground state's moments on uranium are the spins alone, without the orbital moments that spin–orbit coupling brings. The real moments on uranium, and their order, may be quite different, or they may vanish.", "r²SCAN puts the filled 5f levels of uranium too high and the empty ones too low, which can close a gap.", "r²SCAN can give a metal moments that are too large, or that the real one lacks, and can choose the wrong order."], "caution": "The crystal's structure or ground state is in some doubt; see the notes after the results.", "structure": {"cell": {"a": 7.132, "b": 8.635, "c": 6.064}, "sites": [["Rh", "4a", 0, 0, 0], ["U", "4c", 0.1166, 0.25, 0.4355], ["S", "4c", 0.4496, 0.25, 0.6477], ["S", "8d", 0.1813, 0.553, 0.6597]], "relaxed_in": "r²SCAN", "starting_structure": "a measured one from the Crystallography Open Database"}, "values": {"unscreened_plasma_energy_of_free_electrons_eV": 1.11, "least_unscreened_plasma_energy_over_polarisations_eV": 0.53, "polarisation_of_plasmon_and_onset": "along a", "lowest_plasmon_eV": 19.75, "interband_onset_eV": null, "reflectance_percent": {"450 nm": 36, "550 nm": 37, "633 nm": 39, "650 nm": 40}, "permittivity_at_633_nm": {"ε1": 6.8, "ε2": 12}, "interband_ε2": {"0.5 eV": 24, "0.75 eV": 21, "1 eV": 12, "1.25 eV": 10, "1.5 eV": 12, "2 eV": 12, "3 eV": 9.6, "5 eV": 7.7}, "colour_CIELAB": {"L*": 68, "a*": 1, "b*": 2, "C*": 2}, "sunlight_absorbed_by_an_opaque_piece_percent": 60, "daylight_through_a_10_nm_film_percent": 38, "width_of_hyperbolic_range_eV": 0.0, "absorption_of_a_small_sphere_in_water_um2_per_um3": {"400 to 700 nm": 14, "700 to 1350 nm": 5.9}, "mean_interband_ε2_from_800_to_2500_nm": 15}, "ground_state": {"method": "r²SCAN", "program": "dft", "energy_above_hull_meV_per_atom": 25, "magnetic_order": "antiferromagnetic", "kind_of_order_is_decided_in_this_method": false}, "notes_on_the_results": {"notes": ["The free electrons' plasma energy is 1.11 eV (1.3 along a, 0.6 along b and 1.3 along c). The plasmon is given for light polarised along a, where the crystal conducts best. That polarisation's ε₁ first rises through zero at 0.52 eV, but with an ε₂ of 37 that is too damped to count as a plasmon. The lowest zero that is sharp, or has little loss, is the plasmon at 19.75 eV.", "For light polarised along a, the ε₂ of the transitions between bands is already over 1 at 0.3 eV, the lowest energy that is looked at, so no onset is given. A clear window, in which it stays under 1 just above the plasmon, is looked for only where the plasmon lies under 5 eV.", "At 633 nm, depending on the polarisation, it reflects 44% along a, 39% along b and 35% along c, a contrast of 9 points.", "The absorption of a small sphere of it in water has no strong, clear peak between 0.5 and 5 eV, but rises to 37 μm² per μm³ by 5 eV. The sphere's plasmon needs ε₁ near −3.5 and a small ε₂.", "From 0.72 eV to 0.99 eV, ε₁ is negative for one polarisation and positive for another, and that is the widest of several such stretches. But to count as hyperbolic it has to be larger in size than ε₂ in both, and no such range is 0.05 eV wide. Within that stretch it comes nearest at 0.84 eV, where ε is −4.6 + 24i along a, 15 + 8.8i along b and 0.07 + 18i along c.", "The remaining notes are on the crystal's structure and ground state.", "The magnetic order is undecided, since the lowest states are too close to rank with confidence."]}, "run_times": {"this_property": ["r²SCAN single point with independent-particle optics, with its SCF unconverged (40 atoms, 128 k-points, 352 empty bands, spin-polarised): 30 min on 16 vCPUs (AMD EPYC).", "r²SCAN single point with independent-particle optics (40 atoms, 128 k-points, 352 empty bands, k·p interpolation between the k-points, spin-polarised): 14 h on 32 vCPUs (AMD EPYC).", "Together these used 456 vCPU-hours."]}}